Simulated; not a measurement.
{"formula": "Ca2IrPtSn4", "space_group": "Amm2", "property": "Mössbauer parameters", "of": {"nucleus": "193Ir"}, "method": {"name": "r²SCAN", "program": "dft", "known_error": "These runs use's own PAW data, which differ from the ground state's."}, "notes": ["Spin–orbit coupling is left out, which can move the gradients at and beside Ir, Pt and Sn. In our tests it moved some heavy elements' by next to nothing, and Bi's in Bi₂Se₃ by over half.", "Where the asymmetry is near 1, the signs and Vzz's axis say little."], "values": {"sites": {"Ir": {"isomer_shift_mm_per_s": -0.37, "quadrupole_splitting_mm_per_s": -1.44, "Vzz_1e21_V_per_m2": -8.44, "asymmetry": 0.82, "Vzz_axis": "along b"}}}, "structure": {"cell": {"a": 7.609, "b": 4.348, "c": 10.933}, "sites": [["Ca", "2a", 0, 0, 0], ["Ca", "2b", 0.5, 0, 0.136], ["Ir", "2a", 0, 0, 0.2777], ["Pt", "2b", 0.5, 0, 0.858], ["Sn", "4c", 0.2011, 0, 0.7117], ["Sn", "4c", 0.2931, 0, 0.4241]], "relaxed_in": "r²SCAN", "starting_structure": "a calculated one from the Open Quantum Materials Database"}, "ground_state": {"method": "r²SCAN", "program": "dft", "energy_above_hull_meV_per_atom": 1, "magnetic_order": "none"}, "notes_on_the_results": {"notes": ["The parameters are for atoms at rest. Velocities are for the γ ray of 73 keV. The splitting has the sign of eQVzz, for the ground level's tabulated quadrupole moment Q of +751 mb (Stone, IAEA, INDC(NDS)-0833, 2021).", "By Löwdin's projections in the DFT code, Ir's d orbitals hold 8.24 electrons, and dxy + dx²−y² − (dxz + dyz)/2 − dz² is −0.05, with z along the axis of Vzz. These counts move charge from anions to cations, so they compare only between sites with like neighbours, and to about 0.03 electron. A positive imbalance makes Vzz more positive, but uneven p orbitals, which aren't counted, often outweigh it.", "The isomer shift is against Ir metal, from the density at the nucleus by a straight line that is fitted to the measured shifts of 7 sites. So few sites make the known error itself unsure, and five of them are complex ions, which we calculated in salts of our own choice."]}, "run_times": {"this_property": ["r²SCAN single point with electric field gradients (8 atoms, 2,240 k-points): 3.6 min on 4 vCPUs (Intel Xeon).", "r²SCAN single point with electric field gradients on a coarser k-mesh as a check (8 atoms, 1,080 k-points): 79 s on 4 vCPUs (Intel Xeon).", "r²SCAN single point (8 atoms, 540 k-points): 48 s on 4 vCPUs (AMD EPYC).", "Together these used 23 vCPU-minutes."]}}